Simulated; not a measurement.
{"formula": "CsBe2UF8", "space_group": "R32", "property": "band gap", "method": {"name": "HSE06, without phonons or spin–orbit coupling", "program": "dft", "known_error": "We have no test on such magnets, and in our tests on four magnetic dioxides of actinides HSE06 missed the measured gap by 0.3 eV on average."}, "notes": ["The least direct gap is taken within one spin.", "HSE06's band edges were sought on its k-mesh, at points where the ground state's bands lie at or near their edges, and where its own levels pointed to a narrower gap. So a place that symmetry doesn't fix is usually taken from those bands, and is only rough.", "Spin–orbit coupling, which is left out, splits a partly filled f shell, and may change this gap markedly.", "Coordinates of k are in the reciprocal axes of the conventional cell.", "The remaining notes are on the crystal's structure and ground state.", "The ground state's moments on uranium are the spins alone, without the orbital moments that spin–orbit coupling brings. The real moments on uranium, and their order, may be quite different, or they may vanish.", "r²SCAN+U can choose the wrong magnetic order, or give one to a crystal that really has none."], "caution": "The crystal's structure or ground state is in some doubt; see the notes after the results.", "values": {"band_gap_eV": 3.28, "gap_type": "between opposite spins", "valence_top_at": "near k = (0.15, 0.15, 1.5)", "conduction_bottom_at": "Γ", "least_direct_gap_eV": 3.5, "least_direct_gap_at": "Γ", "band_gap_with_spin_orbit_eV": null, "sizes_of_the_largest_moments_within_atomic_spheres_μB": {"U": 2.48}}, "structure": {"cell": {"a": 5.149, "c": 26.225}, "sites": [["Cs", "3a", 0, 0, 0], ["Be", "6c", 0, 0, 0.2444], ["U", "3b", 0, 0, 0.5], ["F", "6c", 0, 0, 0.3008], ["F", "18f", 0.0005, 0.2819, 0.2209]], "relaxed_in": "r²SCAN+U (U = 1 eV on uranium)", "starting_structure": "a calculated one from the Alexandria database"}, "ground_state": {"method": "r²SCAN+U", "program": "dft", "energy_above_hull_meV_per_atom": 73, "band_gap_eV": 2.55, "band_gap_with_spin_orbit_eV": 2.28, "magnetic_order": "ferromagnetic", "kind_of_order_is_decided_in_this_method": false}, "notes_on_the_results": {"notes": ["The valence top is in the majority spin, and the conduction bottom in the other.", "HSE06 with spin–orbit coupling isn't set up here for magnets. The change that the coupling makes in r²SCAN+U would leave a gap of 3.01 eV, but what it does to this partly filled shell there needn't hold in HSE06.", "The remaining notes are on the crystal's structure and ground state.", "The magnetic order is undecided, since the lowest states are too close to rank with confidence.", "The gap depends on the order: in r²SCAN+U and on the same k-points, another state, with opposed spins and no net moment, has a gap that is 0.07 eV wider."]}, "run_times": {"this_property": ["HSE06 single point with band energies, 2 runs (12 atoms, 32 k-points, bands at 1 k-point, spin-polarised): 53 to 76 s each on 16 vCPUs (Intel Xeon).", "PBEsol+U single point, 4 runs (12 atoms, 16 k-points, spin-polarised): 11 to 57 s each on 4 vCPUs (Intel Xeon), summing to 2.6 min.", "PBEsol+U search for the lowest filling of the orbitals (12 atoms, 16 k-points, spin-polarised, light settings): 2.7 min on 4 vCPUs (Intel Xeon).", "Together these used 56 vCPU-minutes."]}}